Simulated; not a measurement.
{"formula": "Ca4CuP3", "space_group": "P6_3/mmc", "property": "infrared spectrum", "method": {"name": "r²SCAN, from the harmonic vibrations at Γ and the Born charges", "program": "dft", "known_error": "In our tests of r²SCAN on 200 measured infrared and Raman lines of 41 crystals, half of the frequencies were within 1.6% and nine in ten within 7%, soft ones worst, but no intensity was compared with a measurement."}, "notes": ["By symmetry, the optical modes are 3A1g + 3E1g + 5E2g, seen in Raman spectra alone; 4A2u + 4E1u, seen in infrared spectra alone; and 5B1g + 3B2u + 3E2u, seen in neither.", "Only a few kinds of bond are examined in naming a mode's motion, so it may also stretch others.", "The lines are at their harmonic, transverse frequencies. Stability away from Γ wasn't calculated. Intensities are areas, averaged over directions and for a mole of the formula as it's written. A relative one has the largest as 100, and is null where symmetry forbids the line. Brackets give the direction of the field that is absorbed. Only the main shares of the kinetic energy are given."], "values": {"infrared_active_lines": 8, "strongest_line_cm-1": 321, "its_intensity_km_per_mol": 1458, "total_intensity_km_per_mol": 3896, "highest_polar_longitudinal_frequency_cm-1": 363, "lines": [{"frequency_cm-1": 49, "symmetry": "E2g", "relative_intensity": null, "raman_active": true, "kinetic_energy": "Cu 47%, Ca 32%, P 21%"}, {"frequency_cm-1": 54, "symmetry": "E2u", "relative_intensity": null, "raman_active": false, "kinetic_energy": "Ca 66%, P 34%"}, {"frequency_cm-1": 58, "symmetry": "B1g", "relative_intensity": null, "raman_active": false, "kinetic_energy": "Cu 53%, Ca 26%, P 21%"}, {"frequency_cm-1": 79, "symmetry": "B2u", "relative_intensity": null, "raman_active": false, "kinetic_energy": "Ca 66%, P 34%"}, {"frequency_cm-1": 85, "symmetry": "E1u (⊥ c)", "relative_intensity": 0, "raman_active": false, "kinetic_energy": "Cu 55%, Ca 24%, P 21%"}, {"frequency_cm-1": 95, "symmetry": "A2u (∥ c)", "relative_intensity": 0, "raman_active": false, "kinetic_energy": "Cu 70%, Ca 18%"}, {"frequency_cm-1": 99, "symmetry": "E1g", "relative_intensity": null, "raman_active": true, "kinetic_energy": "Ca 73%, P 27%"}, {"frequency_cm-1": 110, "symmetry": "E2g", "relative_intensity": null, "raman_active": true, "kinetic_energy": "Ca 40%, Cu 37%, P 23%"}, {"frequency_cm-1": 118, "symmetry": "B1g", "relative_intensity": null, "raman_active": false, "kinetic_energy": "Cu 41%, Ca 36%, P 23%"}, {"frequency_cm-1": 133, "symmetry": "A1g", "relative_intensity": null, "raman_active": true, "kinetic_energy": "Ca 62%, P 38%"}, {"frequency_cm-1": 147, "symmetry": "E1u (⊥ c)", "relative_intensity": 3, "raman_active": false, "kinetic_energy": "Ca 63%, Cu 22%, P 15%"}, {"frequency_cm-1": 148, "symmetry": "E2u", "relative_intensity": null, "raman_active": false, "kinetic_energy": "Ca 95%"}, {"frequency_cm-1": 156, "symmetry": "E2g", "relative_intensity": null, "raman_active": true, "kinetic_energy": "Ca 57%, P 29%"}, {"frequency_cm-1": 158, "symmetry": "E1g", "relative_intensity": null, "raman_active": true, "kinetic_energy": "Ca 83%, P 17%"}, {"frequency_cm-1": 158, "symmetry": "A2u (∥ c)", "relative_intensity": 34, "raman_active": false, "kinetic_energy": "P 63%, Ca 31%"}, {"frequency_cm-1": 180, "symmetry": "E1u (⊥ c)", "relative_intensity": 79, "raman_active": false, "kinetic_energy": "P 74%, Ca 23%", "motion": "stretches Cu–P"}, {"frequency_cm-1": 181, "symmetry": "E2g", "relative_intensity": null, "raman_active": true, "kinetic_energy": "P 71%, Ca 26%", "motion": "stretches Cu–P"}, {"frequency_cm-1": 185, "symmetry": "B1g", "relative_intensity": null, "raman_active": false, "kinetic_energy": "P 50%, Ca 45%"}, {"frequency_cm-1": 199, "symmetry": "A2u (∥ c)", "relative_intensity": 49, "raman_active": false, "kinetic_energy": "Ca 55%, P 41%"}, {"frequency_cm-1": 238, "symmetry": "A1g", "relative_intensity": null, "raman_active": true, "kinetic_energy": "Ca 95%"}, {"frequency_cm-1": 240, "symmetry": "B2u", "relative_intensity": null, "raman_active": false, "kinetic_energy": "Ca 96%"}, {"frequency_cm-1": 248, "symmetry": "B1g", "relative_intensity": null, "raman_active": false, "kinetic_energy": "Ca 56%, P 44%"}, {"frequency_cm-1": 254, "symmetry": "A2u (∥ c)", "relative_intensity": 2, "raman_active": false, "kinetic_energy": "P 54%, Ca 45%"}, {"frequency_cm-1": 276, "symmetry": "B1g", "relative_intensity": null, "raman_active": false, "kinetic_energy": "P 63%, Ca 37%"}, {"frequency_cm-1": 279, "symmetry": "A1g", "relative_intensity": null, "raman_active": true, "kinetic_energy": "P 57%, Ca 43%"}, {"frequency_cm-1": 285, "symmetry": "B2u", "relative_intensity": null, "raman_active": false, "kinetic_energy": "P 63%, Ca 37%"}, {"frequency_cm-1": 319, "symmetry": "E2g", "relative_intensity": null, "raman_active": true, "kinetic_energy": "P 56%, Ca 44%"}, {"frequency_cm-1": 319, "symmetry": "E1g", "relative_intensity": null, "raman_active": true, "kinetic_energy": "P 56%, Ca 44%"}, {"frequency_cm-1": 321, "symmetry": "E1u (⊥ c)", "relative_intensity": 100, "raman_active": false, "kinetic_energy": "P 60%, Ca 40%"}, {"frequency_cm-1": 321, "symmetry": "E2u", "relative_intensity": null, "raman_active": false, "kinetic_energy": "P 61%, Ca 39%"}]}, "structure": {"cell": {"a": 4.349, "c": 22.825}, "sites": [["Ca", "4e", 0, 0, 0.1684], ["Ca", "4f", "1/3", "2/3", 0.5496], ["Cu", "2c", "1/3", "2/3", 0.25], ["P", "2d", "1/3", "2/3", 0.75], ["P", "4f", "1/3", "2/3", 0.0924]], "relaxed_in": "r²SCAN", "starting_structure": "a calculated one from the Open Quantum Materials Database"}, "ground_state": {"method": "r²SCAN", "program": "dft", "energy_above_hull_meV_per_atom": 105, "magnetic_order": "none"}, "notes_on_the_results": {"notes": ["The Born charges, as means over directions and each element's atoms, are 2.09 for Ca, 0.69 for Cu and −3.01 for P. A line's dipole needn't follow from the mean Born charges, since their principal values run from 0.34 to 0.86 for Cu.", "The remaining notes are on the crystal's structure and ground state.", "At its size, the gap in r²SCAN is typically 20 to 40% too narrow, by our tests, and can be under half the real one."]}, "run_times": {"this_property": ["r²SCAN DFPT Γ-point phonons, permittivity and Born charges with their ground state (16 atoms, 98 k-points, 363-point k-mesh for the density and further k-points of its own for the field's response): 3.6 min on 16 vCPUs (Intel Xeon)."]}}